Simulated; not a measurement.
{"formula": "Na3MgMn2O6", "space_group": "P1", "property": "refractive index and optical absorption", "method": {"name": "r²SCAN+U by independent particles, moved to HSE06's gap, without excitons, local fields, phonons or spin–orbit coupling", "program": "dft", "known_error": "We have no test on magnets, and in our tests on 54 other crystals with direct gaps over 1.2 eV, it missed the refractive index measured below the gap by 3% on average."}, "notes": ["The onsets share the error of HSE06's gap. In our tests on 44 magnetic insulators of 3d metals, HSE06 missed the measured gap, mostly an edge of absorption, by 0.7 eV on average, and was usually too wide.", "The remaining notes are on the crystal's structure and ground state.", "In our tests on oxides, the gap in r²SCAN with a U missed measured ones by 0.5 eV on average, and was about as often too wide as too narrow.", "r²SCAN+U can choose the wrong magnetic order, or give one to a crystal that really has none."], "caution": "Some of these results are doubtful; see the notes after them.", "values": {"refractive_index_at_long_wavelengths": 2.0, "electronic_permittivity": 4.0, "refractive_index_at_589_nm": 2.09, "refractive_index_at_589_nm_by_polarisation": {"at 23° from c": 1.95, "at 58° from b": 2.13, "at 29° from a": 2.18}, "birefringence_at_long_wavelengths": 0.203, "birefringence_at_589_nm": 0.236, "abbe_number": null, "onset_of_direct_absorption_at_1_per_μm_eV": 2.61, "onset_above_band_gap_eV": 0.14, "onset_of_direct_absorption_at_10_per_μm_eV": 4.3, "direct_absorption_at_589_nm_per_μm": 0, "efficiency_of_an_ideal_solar_cell_0.5_μm_thick_by_direct_absorption_percent": 6.2}, "structure": {"cell": {"a": 5.139, "b": 5.145, "c": 5.557, "alpha": 72.52, "beta": 80.84, "gamma": 61.85}, "sites": [["Na", "1a", 0, 0, 0], ["Na", "1a", 0.3287, 0.3361, -0.0006], ["Na", "1a", 0.6676, 0.6698, 0.992], ["Mg", "1a", 0.9978, 0.5015, 0.4976], ["Mn", "1a", 0.3354, 0.8394, 0.4971], ["Mn", "1a", 0.669, 0.1745, 0.4967], ["O", "1a", 0.3526, 0.0903, 0.6939], ["O", "1a", 0.3565, 0.5578, 0.3074], ["O", "1a", 0.6513, 0.9216, 0.3022], ["O", "1a", 0.6746, 0.4008, 0.7063], ["O", "1a", 0.9681, 0.2506, 0.2865], ["O", "1a", 0.9918, 0.7971, 0.6859]], "relaxed_in": "r²SCAN+U (U = 1.7 eV on Mn)", "starting_structure": "a guess, made by putting other elements into another crystal's structure, and relaxing or resizing it with learned potentials"}, "ground_state": {"method": "r²SCAN+U", "program": "dft", "energy_above_hull_meV_per_atom": 0, "magnetic_order": "antiferromagnetic"}, "notes_on_the_results": {"notes": ["Every transition is moved up by 1.32 eV, which makes the least direct gap 2.60 eV, as in HSE06. The band gap in HSE06 is 2.47 eV, and without phonons nothing is absorbed between the two.", "The transition across r²SCAN+U's least direct gap is weak: its Kane energy 2|p|²/m is 0.03 eV, as a mean over polarisations. No transition at that point up to 3.0 eV higher has a mean Kane energy of 1 eV.", "Some polarisation reaches 1 per μm at 2.60 eV, and at 2.70 eV all of them do, a spread of 0.10 eV. The first polarisation lies at 52° from a and the last at 35° from c, 87° apart.", "Up to 10 eV, the mean ε₂, smoothed by 0.1 eV, has 5 peaks, of which the lowest in energy and the most prominent are 0.51 at 2.7 eV, 4.2 at 4.7 eV, 5.1 at 5.6 eV and 4.2 at 7.7 eV.", "The mean index rises by 0.1296 from 656 to 486 nm, for an Abbe number of 8.4, which doesn't count, since the crystal absorbs at or near those wavelengths.", "Sunlight (AM1.5G) offers 6.6 mA/cm² above the band gap of 2.47 eV, of which a film 500 nm thick on a mirror, with no reflection at its front, absorbs 3.1 by direct transitions. With only the radiative loss of a perfect absorber with that gap, a film's efficiency would be 6.2%. That is as uncertain as the absorption near the edge.", "The shift exceeds the gap that it corrects, so the strength of the absorption near the edge is uncertain. Where that absorption is strong, the index is uncertain too, even at long wavelengths. In a magnet one shift for all transitions is crude, and those within an ion's own shell, which colour many such crystals, are missing."]}, "run_times": {"this_property": ["HSE06 single point with band energies (24 atoms, 32 k-points, bands at 4 k-points, spin-polarised): 60 s on 16 vCPUs (Intel Xeon).", "r²SCAN+U single point with independent-particle optics (24 atoms, 168 k-points, 183 bands, k·p interpolation between the k-points, spin-polarised): 3.0 min on 16 vCPUs (Intel Xeon).", "r²SCAN+U single point with independent-particle optics (24 atoms, 168 k-points, 1 k-point for the optics, 50 empty bands, spin-polarised): 2.1 min on 16 vCPUs (Intel Xeon).", "Together these used 97 vCPU-minutes."]}}